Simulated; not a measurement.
{"formula": "Ca2RhO4", "space_group": "Pbam", "property": "magnetocrystalline anisotropy and orbital moments", "method": {"name": "r²SCAN with spin–orbit coupling, by second variation with a local stand-in for r²SCAN's exchange–correlation kernel in the spins' response", "program": "dft", "known_error": "On 20 ferromagnetic metals in our tests, given their measured structures and orders, it had the measured easy direction for 15 and the anisotropy constant within a factor of two for 10, but another order can reverse its sign."}, "notes": ["These values belong to the calculated collinear order, which may well not be the real one, and another order would have others.", "The finest k-mesh has 1,920 points, with 102 empty bands and a smearing of 0.1 eV.", "An element's sites are numbered as they come in the structure.", "The remaining notes are on the crystal's structure and ground state.", "Without a U, r²SCAN can turn an insulating oxide or halide with moments into a metal.", "r²SCAN can give a metal moments that are too large, or that the real one lacks, and can choose the wrong order."], "caution": "The crystal's structure or ground state is in some doubt; see the notes after the results.", "structure": {"cell": {"a": 5.701, "b": 9.389, "c": 3.206}, "sites": [["Ca", "4g", 0.0829, 0.3172, 0], ["Rh", "2b", 0, 0, 0.5], ["O", "4g", 0.2124, 0.0475, 0], ["O", "4h", 0.1302, 0.8033, 0.5]], "relaxed_in": "r²SCAN", "starting_structure": "a calculated one from the Alexandria database"}, "values": {"anisotropy_constant_MJ_per_m3": null}, "ground_state": {"method": "r²SCAN", "program": "dft", "energy_above_hull_meV_per_atom": 16, "magnetic_order": "ferromagnetic", "kind_of_order_is_decided_in_this_method": false}, "notes_on_the_results": {"notes": ["None of the figures below is given as a value, since it is an oxide or a halide that comes out as a metal, which is often false and then spoils the anisotropy.", "Spin–orbit coupling is added to the collinear state by second variation. In r²SCAN the spin moments within atomic spheres are Rh 0.53, O1 0.09, O2 0.08 μB. The net spin moment gives μ₀M = 0.14 T.", "The easiest direction comes out as b. Spins along a cost 0.85 meV per magnetic atom more, and along c, the hardest, 1.62. The barrier between the first two is K = 1.59 MJ/m³, to within about 0.82 from the k-points and their smearing.", "Orbital moments within atomic spheres, in second variation, with the spins along b and then along a, and positive where parallel to the atom's spin: Rh 0.136 and 0.074; O1 0.002 and 0.005; O2 0.017 and 0.008 μB.", "The remaining notes are on the crystal's structure and ground state.", "The magnetic order is undecided, since the lowest states are too close to rank with confidence.", "The ground state leaves out spin–orbit coupling, which is strong on Rh, and can change or remove the moments, and with them the order and any gap."]}, "run_times": {"this_property": ["r²SCAN single point with force-theorem magnetic anisotropy, 2 runs (14 atoms, 240 k-points, spin-polarised): 37 s and 1.9 min (1,920-point k-mesh for the non-self-consistent bands) on 16 vCPUs (AMD EPYC).", "pymatgen, Ewald sums of magnetic dipoles: 1 s on 4 vCPUs (Intel Xeon).", "Together these used 40 vCPU-minutes."]}}